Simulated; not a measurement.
{"formula": "Hg2Ta2F11", "space_group": "C2/c", "property": "Bader charges", "method": {"name": "r²SCAN, with Bader's analysis of the density", "program": "our DFT code", "known_error": "In our tests on over 100 crystals, our DFT code's and VASP's mean charges of an element differed by 0.01 e in the median, and by about 0.3 e at most, in perchlorates, where our DFT code's match a calculation with all the electrons."}, "notes": ["Sites are numbered by element in the order of the structure's list, and are given only where an element's atoms differ by 0.05 e or more.", "A Bader charge is not an oxidation state: in a salt it's usually smaller, and in an alloy it also counts how the atoms share the space.", "Our own script averages the atoms' charges, and gives any maximum of the density on a bond between two like atoms of a non-metal or metalloid to those atoms.", "The values leave out spin–orbit coupling.", "The remaining notes are on the crystal's structure and ground state.", "The gap of a halide in r²SCAN is typically 25 to 35% too narrow, by our tests."], "structure": {"cell": {"a": 22.909, "b": 7.509, "c": 14.529, "beta": 126.08}, "sites": [["Hg", "8f", 0.0681, 0.2331, 0.2889], ["Hg", "8f", 0.2082, 0.2403, 0.3758], ["Ta", "8f", 0.1044, 0.3074, 0.6312], ["Ta", "8f", 0.1519, 0.268, 0.0214], ["F", "8f", 0.0263, 0.2271, 0.4872], ["F", "8f", 0.045, 0.4489, 0.651], ["F", "8f", 0.0629, 0.1498, 0.9256], ["F", "8f", 0.0988, 0.4714, 0.0393], ["F", "8f", 0.1079, 0.1154, 0.7139], ["F", "8f", 0.1307, 0.408, 0.897], ["F", "8f", 0.1615, 0.1737, 0.1504], ["F", "8f", 0.1676, 0.2166, 0.5959], ["F", "8f", 0.1864, 0.4278, 0.754], ["F", "8f", 0.2034, 0.0944, 0.0063], ["F", "8f", 0.2348, 0.4119, 0.12]], "relaxed_in": "r²SCAN", "starting_structure": "a calculated one from the Materials Project"}, "values": {"mean_charges_e": {"Hg": 0.48, "Ta": 3.28, "F": -0.68}, "charges_of_unlike_sites_e": {"F1": -0.67, "F2": -0.67, "F3": -0.67, "F4": -0.75, "F5": -0.65, "F6": -0.69, "F7": -0.68, "F8": -0.7, "F9": -0.68, "F10": -0.66, "F11": -0.69}, "mean_basin_volumes_Å3": {"Hg": 28.9, "Ta": 8.8, "F": 15.7}}, "ground_state": {"method": "r²SCAN", "program": "our DFT code", "energy_above_hull_meV_per_atom": 0, "magnetic_order": "none"}, "run_times": {"this_property": ["Our DFT code, r²SCAN single point with Bader charges (60 atoms, 45 k-points): 57 s on 16 vCPUs (Intel Xeon)."]}}